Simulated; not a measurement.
{"formula": "K2Tc3S6", "space_group": "C2/c", "property": "band gap under pressure", "method": {"name": "r²SCAN, from cells of slightly less and more volume with the shape and atoms relaxed, at 0 K", "program": "dft", "known_error": "In our tests of r²SCAN on nine mostly stiff crystals without moments, the gap's dE/d ln V was on average 1.0 eV from the measured one and its dE/dP 7 meV per GPa, though a soft crystal's error per GPa can be many times that."}, "notes": ["The remaining notes are on the crystal's structure and ground state.", "The gap in r²SCAN is typically 20 to 30% too narrow, by our tests."], "caution": "Some of these results are doubtful; see the notes after them.", "values": {"gap_slope_with_pressure_meV_per_GPa": -4.9, "gap_slope_with_log_volume_eV": 0.19, "least_direct_gap_slope_with_log_volume_eV": 0.19, "hydrostatic_bulk_modulus_GPa": 38.2}, "structure": {"cell": {"a": 16.531, "b": 9.76, "c": 11.903, "beta": 91.49}, "sites": [["K", "4e", 0, 0.1055, 0.25], ["K", "4e", 0, 0.7137, 0.25], ["K", "8f", 0.1165, 0.2585, 0.0202], ["Tc", "8f", 0.1571, 0.3467, 0.4747], ["Tc", "8f", 0.2079, 0.1067, 0.4164], ["Tc", "8f", 0.2076, 0.1765, 0.6285], ["S", "8f", 0.0296, 0.471, 0.4261], ["S", "8f", 0.0842, 0.1392, 0.5187], ["S", "8f", 0.1481, 0.0849, 0.8033], ["S", "8f", 0.1645, 0.2772, 0.2829], ["S", "8f", 0.1644, 0.4057, 0.6684], ["S", "8f", 0.2428, 0.4618, 0.9334]], "relaxed_in": "r²SCAN", "starting_structure": "a calculated one from the Materials Project"}, "ground_state": {"method": "r²SCAN", "program": "dft", "energy_above_hull_meV_per_atom": 0, "band_gap_eV": 1.27, "magnetic_order": "none"}, "notes_on_the_results": {"notes": ["With 2% less and more volume (steps of 0.02 in ln V), and the shape and atoms relaxed, the pressure changes by +0.81 and −0.72 GPa, which is a bulk modulus of 38.2 GPa. Each 1% of volume changes a by 0.34%, b by 0.38% and c by 0.27%, and the angles too.", "The r²SCAN gap changes by −7 meV when squeezed and by +1 meV when stretched, so dE/d ln V is 0.19 eV and dE/dP is −4.9 meV per GPa. The two sides differ, so that slope is rough.", "The gap stays direct, so the least direct gap has nearly the same slope.", "A slope of under 1 eV in the volume is within the method's error, so even its sign is unsure."]}, "run_times": {"this_property": ["r²SCAN relaxation in a fixed cell, 7 runs (44 atoms, 48 k-points): from 50 s (1 step) to 2.0 min (5 steps) on 16 vCPUs, summing to 9.4 min.", "r²SCAN single point with band energies, 3 runs (44 atoms, 16 k-points, bands at 22 k-points): 34 to 38 s each on 16 vCPUs (Intel Xeon), summing to 1.8 min.", "Together these used 3.0 vCPU-hours."]}}